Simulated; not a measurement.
{"formula": "Sr2CoInO5", "space_group": "Cmc2_1", "property": "orbital make-up of the electronic states", "method": {"name": "r²SCAN+U (U = 2.3 eV on Co), with Löwdin's projections of the states", "program": "our DFT code", "known_error": "In our tests on eleven compounds of Cr to Ni, VASP's U, which acts on other orbitals than our DFT code's, gave the d states 1 to 9 points more of the valence edge, in one made the lowest empty state another band's, and moved the d states' centre up by up to 0.4 eV and the anion's p down by up to 0.6 in the five where those were compared, while another choice of orbitals often changes a share by 10 to 60% of itself."}, "notes": ["Our DFT code projects the states on free atoms' orbitals, made orthogonal by Löwdin's method, and our own script averages over energy, so counts and shares are approximate.", "A shell's centre is the mean energy of the middle 80% of its filled states, over all its element's atoms, and its marks are the means around their 10% and 90% points. Its count includes its share of the bonds, so a formally empty shell has one too.", "What a shell has below the lowest energy that is counted, as in the 2s bands of N, O and F, is left out, so its count can be short.", "Energies are from the valence-band top, and states are counted down to −12 eV, or −17 for In 5s. A shell may have gaps between its marks, so its centre is a mean and needn't be a level. Weight in a distant band can pull a mark far out, and the centre too.", "The U lowers the filled states of the shell that it acts on and raises the empty ones, so these figures depend on its size.", "The shares of the highest filled and the lowest empty state are means over any states that are degenerate with them. Those within 0.3 eV can differ, since a flatter band nearby can outweigh that state.", "The rest of the states lies in shells that aren't named, such as most elements' outer s, or in no orbital, as between the atoms. Most metals' empty p shells aren't projected on, so their neighbours' counts and shares take in part of that weight.", "The empty d shell of Sr is projected on for the shares, and not for the counts.", "The d shell of Sr is wide enough to take in part of the neighbours' states, so its weight in the filled states can be too high.", "These states are calculated without spin–orbit coupling, which would split In 5p.", "The remaining notes are on the crystal's structure and ground state.", "In our tests on oxides, the gap in r²SCAN with a U missed measured ones by 0.5 eV on average, and was about as often too wide as too narrow.", "r²SCAN+U can choose the wrong magnetic order, or give one to a crystal that really has none."], "caution": "The crystal's structure or ground state is in some doubt; see the notes after the results.", "values": {"filled_shells": {"Co 3d": {"electrons_per_atom": 6.9, "centre_eV": -4.25, "lower_mark_eV": -6.1, "upper_mark_eV": -0.9}, "In 5s": {"electrons_per_atom": 0.6, "centre_eV": -4.47, "lower_mark_eV": -5.5, "upper_mark_eV": -2.9}, "In 5p": {"electrons_per_atom": 0.7, "centre_eV": -2.61, "lower_mark_eV": -4.0, "upper_mark_eV": -1.3}, "O 2p": {"electrons_per_atom": 5.1, "centre_eV": -1.75, "lower_mark_eV": -4.1, "upper_mark_eV": -0.4}}, "shares_within_0.3_eV_of_the_valence_band_top_percent": {"O 2p": 83, "Co 3d": 11, "Sr 4d": 2, "the rest": 3}, "shares_within_0.3_eV_of_the_conduction_band_bottom_percent": {"Co 3d": 71, "O 2p": 23, "Sr 4d": 3, "the rest": 3}, "shares_of_the_highest_filled_state_percent": {"O 2p": 83, "Co 3d": 12, "Sr 4d": 2, "the rest": 3}, "shares_of_the_lowest_empty_state_percent": {"Co 3d": 83, "O 2p": 12, "Sr 4d": 3, "the rest": 1}}, "structure": {"cell": {"a": 3.363, "b": 13.757, "c": 10.562}, "sites": [["Sr", "4a", 0, 0.1057, 0], ["Sr", "4a", 0, 0.1447, 0.3711], ["Co", "4a", 0, 0.4731, 0.2341], ["In", "4a", 0, 0.2089, 0.6618], ["O", "4a", 0, 0.0463, 0.6494], ["O", "4a", 0, 0.2841, 0.0259], ["O", "4a", 0, 0.3237, 0.2928], ["O", "4a", 0, 0.3672, 0.6822], ["O", "4a", 0, 0.492, 0.8958]], "relaxed_in": "r²SCAN+U (U = 2.3 eV on Co)", "starting_structure": "a calculated one from the Alexandria database"}, "ground_state": {"method": "r²SCAN+U", "program": "our DFT code", "energy_above_hull_meV_per_atom": 63, "magnetic_order": "antiferromagnetic"}, "notes_on_the_results": {"notes": ["The remaining notes are on the crystal's structure and ground state.", "The electrons with a U may settle in several states, and this is the lowest that a search found in this cell."]}, "run_times": {"this_property": ["Our DFT code, r²SCAN+U single point with density of states, 2 runs (36 atoms, 48 k-points, 432-point k-mesh for the density of states, spin-polarised): 4.7 to 5.1 min each on 16 vCPUs (AMD EPYC).", "Of these, the runs added for the analysis of the shells (methods run: r²SCAN+U) used 76 vCPU-minutes.", "Of these, the runs added for the analysis of the band edges (methods run: r²SCAN+U) used 81 vCPU-minutes.", "A calculation may also rest on runs that weren't added for it."]}}